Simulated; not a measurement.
{"formula": "DyAl3(BO3)4", "space_group": "R32", "property": "effective masses", "method": {"name": "r²SCAN without spin–orbit coupling or phonons, as the bare bands' conductivity masses, averaged over each edge's carriers at 300 K", "program": "Our DFT code and BoltzTraP2 26.3.1"}, "notes": ["A carrier's mass is the harmonic mean over directions.", "The distance to the next band is the least at one k-point, among the states within 0.1 eV of the edge.", "A density-of-states mass gives the effective density of states at 300 K, and can lie under the conductivity mass where a band isn't parabolic.", "Real 4f levels, which are left out, can lie within the gap, and then take the place of a band edge.", "Values are capped at 50 mₑ. A heavier mass is only rough, and the interpolation's noise can make it far too light.", "Coordinates of k are in the reciprocal axes of the conventional cell.", "The remaining notes are on the crystal's structure and ground state.", "Dy is calculated as trivalent, with its 4f electrons held in the core, so their moment and levels are left out. Its PAW file is pslibrary's, regenerated with an added f projector that was set by agreement with VASP.", "The gap in r²SCAN is usually too narrow, but the 4f levels that are left out, above all Pr's and Tb's, can really lie inside a wide gap, and make the real one narrower still."], "caution": "Some of these results are doubtful; see the notes after them.", "values": {"electron_mass_mₑ": 3.0, "electron_masses_by_direction_mₑ": {"in the ab plane": 6.7, "along c": 1.4}, "electron_density_of_states_mass_mₑ": 5.4, "effective_density_of_conduction_states_at_300_K_per_cm3": 3.2e+20, "conduction_bottom_at": "near k = (0.03, 0, 0.57)", "distance_to_the_next_conduction_band_eV": 0.47, "hole_mass_mₑ": 39, "hole_masses_by_direction_mₑ": {"in the ab plane": 30, "along c": "over 50"}, "hole_density_of_states_mass_mₑ": 27, "effective_density_of_valence_states_at_300_K_per_cm3": 3.6e+21, "valence_top_at": "zone-boundary point k = (0.5, 0.5, 0)", "distance_to_the_next_valence_band_eV": 0.03}, "structure": {"cell": {"a": 9.283, "c": 7.219}, "sites": [["Dy", "3a", 0, 0, 0], ["Al", "9d", 0.5557, 0, 0], ["B", "3b", 0, 0, 0.5], ["B", "9e", 0.4431, 0, 0.5], ["O", "9e", 0.5914, 0, 0.5], ["O", "9e", 0.8512, 0, 0.5], ["O", "18f", 0.0331, 0.2169, 0.1879]], "relaxed_in": "r²SCAN", "starting_structure": "a measured one from the Crystallography Open Database"}, "ground_state": {"method": "r²SCAN", "program": "our DFT code", "energy_above_hull_meV_per_atom": 0, "magnetic_order_without_4f_moments": "none"}, "notes_on_the_results": {"notes": ["Holes, whose edge lies at the zone-boundary point k = (0.5, 0.5, 0): 29.6 mₑ in the ab plane and 99 along c, with a harmonic mean of 38.6. Their density-of-states mass, with all bands and valleys, is 27.4 mₑ. At the edge's own wavevector, the next band lies 0.48 eV lower. Among the states within 0.1 eV of the edge, that vertical distance falls to about 0.03 eV."], "on_the_method": {"known_error": "We have no test on bands as narrow as its holes', whose masses depend strongly on the functional, and whose real carriers often hop as small polarons."}}, "run_times": {"this_property": ["Our DFT code, r²SCAN single point with band energies, 3 runs (20 atoms, 4×4×4 k-mesh): from 8 s (bands at 28 k-points) to 16 s (bands at 44 k-points) on 4 vCPUs (AMD EPYC), summing to 36 s.", "Our DFT code, r²SCAN single point with band energies, 3 runs (20 atoms, 4×4×4 k-mesh): from 18 s (bands at 185 k-points) to 25 s (bands at 320 k-points) on 16 vCPUs (AMD EPYC), summing to 67 s.", "BoltzTraP2, band interpolation and Boltzmann transport (20 atoms, 5 bands, 217 irreducible k-points): 4 s on 4 vCPUs (AMD EPYC).", "Together these used 21 vCPU-minutes."]}}